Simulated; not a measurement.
{"step": "CH3CCC(CH3)O* → CH3CCCCH3* + O*", "face": "RhAl(110)", "about": "Part of a network of reactions for the thermal atomic layer deposition of RhAl on itself. The slab was cut from the crystal at rev-vdW-DF2's lattice (a = 2.990 Å), and is 6.4 Å thick, with its lowest 50% of atoms held and Al and Rh outermost. In rev-vdW-DF2 it had the lowest surface energy of 8 endings of 5 low-index faces that aren't polar, each in its smallest cell, at chemical potentials midway between those of the film's equilibria with its two neighbouring solids. In rev-vdW-DF2's tests of this slab with Cl, CO and an adatom, a finer k-mesh than the energies' moved an energy of adsorption by up to 0.04 eV (2.3%), a wider cell (where the site was the same) by 0.009 eV (0.5%), and more held layers by 0.06 eV (3.7%), where the percentages are of those energies' mean size.", "method": "Plane-wave PAW DFT in our DFT code. rev-vdW-DF2 made the structures and vibrations, from starts that learned potentials proposed, and r²SCAN+rVV10, optB88-vdW and RPBE are single points on those structures. optB88-vdW is close kin to rev-vdW-DF2, so their agreement shows little, and RPBE has no dispersion, so it binds large fragments too weakly. A star marks what is adsorbed. Each fragment is alone in its cell on a clean face, where a film that grows is crowded and rough. Energies are electronic, with no zero-point energy unless they say so. The slab is Al32Rh32, with its lowest 32 atoms held, in a cell of 1.01 nm² by 25 Å, with a dipole correction. Its k-mesh is 2×2 shifted for structures and 3×3 for energies, which are extrapolated from a Gaussian smearing of 0.2 eV. Each energy had a search for lower electronic states. rev-vdW-DF2's also tested for a magnet, and the other methods have spin only where it found one. Wavenumbers are with the slab held still, so by the reduced mass the stretch of a bond to one of its atoms is too low, by up to about half where that atom is much the lighter. Reactants and products are each at their lowest found, and apart, from runs that aren't among those timed here. Free molecules and solids were relaxed in rev-vdW-DF2 too, in cells and meshes of their own, and each method has one cutoff for them and the slab. Atoms count as bonded within 1.22 times the sum of their covalent radii plus 0.1 Å, and hollows of different stacking aren't told apart.", "search": "The learned potential PET-MAD began 18 scans and 40 guesses with the bonds half made, and refined the lowest, which it also tried at 24 other places. Another learned potential climbed from 32 copies of the lowest tops. DFT tried 2 of the lowest paths, and a lower one may exist. Moves between sites and conformers are taken to be faster than the step. One calculator jumped between all these structures, which is the likely cause of any warning on its trajectory's energy.", "known_errors": ["Against 15 barriers of small molecules on Ru, Rh, Ir and NiAl, derived from measurements (three are those of functionals that match molecular beams, one of them RPBE), the mean absolute error was 0.41 eV (46% of the mean size) in rev-vdW-DF2, 0.50 (55%) in r²SCAN+rVV10, 0.35 (39%) in optB88-vdW and 0.16 (18%) in RPBE. On average rev-vdW-DF2 put the 7 from the gas 0.56 eV (77%) too low, the 5 splittings on the surface 0.29 eV (31%) too low and the 3 recombinations 0.28 eV (22%) too high. In rev-vdW-DF2, 29 differences between them of over 0.2 eV (0.87 on average) were 58% off, and 86% had the right sign. So rev-vdW-DF2 missed our pass mark (0.2 eV and 25%, with differences under 50% off and 85% right in sign). RPBE met it. Trends between faces are barely tested. No measured case had a halogen, a precursor or a large ligand, or was on Mo or a silicide.", "A random 162 steps were searched again on PET-MAD alone, about three times as hard and from another seed. In rev-vdW-DF2 its top was over 0.1 eV lower (about 14% of a typical barrier) in 24, and that much higher in 11. Only 10 of the lower ones were converged saddles that lead to the products, and those were at most 0.5 eV lower.", "As a test of the program alone, VASP made r²SCAN+rVV10 single points on the same structures for 1099 steps of smaller fragments without spin. Its barriers differed from our DFT code's by a mean 0.004 eV (0.6% of their mean size), and by at most 0.03."], "outcome": "The top is a saddle that was converged on DFT's forces, with a negative curvature along its mode. DFT relaxations from its two sides gave the structures before and after it. Those could stop at 0.05 eV/Å, so either may be a shelf and no true minimum.", "top_above_the_reactants_eV": {"rev-vdW-DF2": 1.02, "r²SCAN+rVV10": 1.05, "optB88-vdW": 0.99, "RPBE": 1.26, "range": "0.27 eV, 25% of their mean size (0.06 eV without RPBE)"}, "top_above_the_free_molecule_eV": {"rev-vdW-DF2": -1.78, "r²SCAN+rVV10": -1.99, "optB88-vdW": -1.77, "RPBE": -0.18, "range": "1.81 eV, 127% of their mean size (0.22 eV without RPBE)", "signs": "agree"}, "reaction_energy_eV": {"rev-vdW-DF2": 0.17, "r²SCAN+rVV10": 0.12, "optB88-vdW": 0.08, "RPBE": 0.4, "range": "0.32 eV, 166% of their mean size (0.09 eV without RPBE)", "signs": "agree"}, "rates": {"about": "By transition-state theory, at kT/h over the highest in free energy of the top and the two sides, with no tunnelling, diffusion or count of equivalent paths. Where two fragments meet, a constant is per site, and is to be multiplied by both coverages. The adsorbate's atoms vibrate harmonically on a rigid slab, with imaginary modes and those under 50 cm⁻¹ raised to that, which understates the entropy of what is loosely bound.", "°C": [200, 300, 400], "forward": {"rev-vdW-DF2_zero_point_change_to_the_top_eV": -0.08, "rev-vdW-DF2_prefactor_over_the_top_at_300_°C_per_s": "2.0e+12", "log10_rate_constant_per_s": {"rev-vdW-DF2": [2.2, 4.0, 5.3], "r²SCAN+rVV10": [1.9, 3.8, 5.1], "optB88-vdW": [2.5, 4.3, 5.5], "RPBE": [-0.4, 1.9, 3.5], "range": [2.9, 2.4, 2.0], "range_without_RPBE": [0.6, 0.5, 0.4]}}, "backward": {"rev-vdW-DF2_zero_point_change_to_the_top_eV": -0.02, "rev-vdW-DF2_prefactor_over_the_top_at_300_°C_per_s": "3.3e+12", "log10_rate_constant_per_s": {"rev-vdW-DF2": [3.6, 5.2, 6.3], "r²SCAN+rVV10": [2.8, 4.5, 5.7], "optB88-vdW": [2.9, 4.6, 5.8], "RPBE": [3.5, 5.1, 6.2], "range": [0.8, 0.7, 0.6], "range_without_RPBE": [0.8, 0.7, 0.6]}}, "from_the_gas": {"about": "Of an ideal gas that is trapped at every collision, and then either leaves or takes this step, on 15 sites a nm².", "collisions_per_site_and_s_at_10_Pa": [8900.0, 8100.0, 7500.0], "log10_chance_per_collision": {"rev-vdW-DF2": [0.0, 0.0, 0.0], "r²SCAN+rVV10": [0.0, 0.0, 0.0], "optB88-vdW": [0.0, 0.0, 0.0], "RPBE": [-5.2, -5.5, -5.7], "range": [5.2, 5.5, 5.7], "range_without_RPBE": [0.0, 0.0, 0.0]}}}, "in_rev-vdW-DF2": {"apart": {"CH3CCC(CH3)O*": "C to 2 Rh; C to 1 Al and 1 Rh; O to 1 Al", "CH3CCCCH3*": "C to 1 Al and 1 Rh (×3)", "O*": "O to 2 Al and 1 Rh"}, "along_the_path": {"before": {"eV_against_the_top_on_the_structures_mesh": -0.58, "parting_C7–O12_Å": 1.42, "bonded": "C to 1 Al and 1 Rh; C to 2 Rh; C to 1 Rh; O to 2 Al"}, "top": {"eV_against_the_top_on_the_structures_mesh": 0.0, "parting_C7–O12_Å": 1.97, "bonded": "C to 1 Al and 1 Rh; C to 2 Rh; C to 1 Rh; O to 2 Al"}, "after": {"eV_against_the_top_on_the_structures_mesh": -0.46, "parting_C7–O12_Å": 3.05, "bonded": "C to 2 Al and 1 Rh; C to 1 Al and 2 Rh; C to 1 Rh; O to 2 Al and 1 Rh"}}, "at_the_top": {"bonds_to_the_slab_Å": {"C5–Al(s)": [2.05], "C5–Rh(s)": [2.25], "C6–Rh(s)": [2.15, 2.18], "C7–Rh(s)": [2.06], "O12–Al(s)": [1.83, 1.87]}, "own_bonds_Å": {"C1–C5": 1.5, "C5–C6": 1.39, "C6–C7": 1.37, "C7–C8": 1.48}, "bader_charge_e": -2.11, "bader_charges_e": {"C1": 0.04, "C5": -0.59, "C6": -0.33, "C7": -0.02, "C8": 0.07, "O12": -1.39}, "work_function_eV": {"clean": 5.05, "with_it": 4.28}, "d_band_centre_of_the_bonded_atoms_when_clean_eV": -1.61, "largest_move_of_a_slab_atom_Å": 0.31, "wavenumbers_cm-1": "389i 118 124 128 159 180 202 233 262 322 349 391 408 461 477 606 740 960 968 987 1028 1045 1238 1343 1344 1403 1417 1421 1423 1519 2904 2920 2964 2983 2984 3018", "structure_Å": "C1 0.00 0.00 2.97; H2 -1.05 0.13 3.28; H3 0.20 -1.08 2.85; H4 0.65 0.36 3.80; C5 0.32 0.76 1.72; C6 -0.03 2.09 1.48; C7 0.19 3.41 1.79; C8 0.59 4.07 3.06; H9 1.44 3.51 3.48; H10 0.91 5.11 2.91; H11 -0.24 4.05 3.79; O12 -1.27 4.57 1.17; Al(s) 1.73 0.67 0.24; Rh(s) -1.04 0.98 -0.06; Rh(s) 0.92 3.22 -0.13; Al(s) -0.18 5.61 0.06; Al(s) -1.98 3.34 0.01"}}, "notes": ["No barrier was sought between the gas and its adsorbed state."], "run_times": ["a search for a fragment's poses with the learned potential PET-MAD (76 atoms): 393 s on 16 vCPUs (AMD EPYC).", "a search for a step's saddles with the learned potential PET-MAD (76 atoms): 876 s on 16 vCPUs (AMD EPYC).", "rev-vdW-DF2 search for a saddle and its ends in our DFT code, with the learned potential PET-MAD choosing the steps (76 atoms): 646 s on 16 vCPUs (Intel Xeon).", "rev-vdW-DF2 relaxation of a slab in our DFT code (64 atoms): 21 s on 16 vCPUs (AMD EPYC).", "rev-vdW-DF2 single point on a slab in our DFT code, with a search for lower electronic states, 3 runs (64 to 76 atoms): 12 to 219 s each on 16 vCPUs (AMD EPYC).", "r²SCAN+rVV10 single point on a slab in our DFT code, with a search for lower electronic states, 2 runs (64 to 76 atoms): 72 to 231 s each on 16 vCPUs (AMD EPYC).", "optB88-vdW single point on a slab in our DFT code, with a search for lower electronic states, 2 runs (64 to 76 atoms): 21 to 35 s each on 16 vCPUs (AMD EPYC).", "RPBE single point on a slab in our DFT code, with a search for lower electronic states, 2 runs (64 to 76 atoms): 18 to 88 s each on 16 vCPUs (AMD EPYC, Intel Xeon).", "searches for saddles and their ends with a learned potential, and not DFT (76 atoms): 6 s on one shared H100.", "rev-vdW-DF2 force constants of an adsorbate by finite differences in our DFT code, 2 runs (76 atoms): 1,024 to 2,271 s each on 16 vCPUs (Intel Xeon)."]}